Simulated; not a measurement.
{"formula": "Ba4U3O10", "space_group": "C2", "property": "band gap", "method": {"name": "HSE06, without phonons or spin–orbit coupling", "program": "dft", "known_error": "We have no test on such magnets, and in our tests on four magnetic dioxides of actinides HSE06 missed the measured gap by 0.3 eV on average."}, "notes": ["Spin–orbit coupling, which is left out, splits a partly filled f shell, and may change this gap markedly.", "The remaining notes are on the crystal's structure and ground state.", "The ground state's moments on uranium are the spins alone, without the orbital moments that spin–orbit coupling brings. The real moments on uranium, and their order, may be quite different, or they may vanish.", "An order of f orbitals can distort a crystal far more here than it really does.", "r²SCAN+U can choose the wrong magnetic order, or give one to a crystal that really has none."], "caution": "The crystal's structure or ground state is in some doubt; see the notes after the results.", "structure": {"cell": {"a": 6.324, "b": 6.36, "c": 15.895, "beta": 101.17}, "sites": [["Ba", "4c", 0.0496, 0, 0.1413], ["Ba", "4c", 0.1986, 0.9544, 0.4101], ["U", "2a", 0, 0.4719, 0], ["U", "4c", 0.1438, 0.4682, 0.2867], ["O", "4c", 0.0966, 0.4419, 0.1428], ["O", "4c", 0.0992, 0.2101, 0.7192], ["O", "4c", 0.1067, 0.7165, 0.7131], ["O", "4c", 0.2285, 0.4987, 0.429], ["O", "4c", 0.2383, 0.2093, 0.9951]], "relaxed_in": "r²SCAN+U (U = 1 eV on uranium)", "starting_structure": "a calculated one from the Alexandria database"}, "values": {"band_gap_eV": 1.71, "gap_type": "direct", "valence_top_at": "Γ", "conduction_bottom_at": "Γ", "least_direct_gap_eV": 1.71, "band_gap_with_spin_orbit_eV": null, "sizes_of_the_largest_moments_within_atomic_spheres_μB": {"U": 1.64}}, "ground_state": {"method": "r²SCAN+U", "program": "dft", "energy_above_hull_meV_per_atom": 42, "band_gap_eV": 0.97, "band_gap_with_spin_orbit_eV": 0.82, "magnetic_order": "ferromagnetic", "kind_of_order_is_decided_in_this_method": false}, "notes_on_the_results": {"notes": ["Both edges belong to the majority spin.", "HSE06 with spin–orbit coupling isn't set up here for magnets. The change that the coupling makes in r²SCAN+U would leave a gap of 1.55 eV, but what it does to this partly filled shell there needn't hold in HSE06.", "The remaining notes are on the crystal's structure and ground state.", "The crystal's relaxation began in space group I4/mmm with 17 atoms in the primitive cell, and didn't keep that symmetry.", "The magnetic order is undecided, since the lowest states are too close to rank with confidence."]}, "run_times": {"this_property": ["HSE06 single point with band energies, 2 runs (17 atoms, 32 k-points, bands at 3 k-points, spin-polarised): 13 to 19 min each on 16 vCPUs (Intel Xeon).", "PBEsol+U single point, 2 runs (17 atoms, 15 k-points, spin-polarised): 95 s to 2.6 min each on 4 vCPUs.", "PBEsol+U search for the lowest filling of the orbitals (17 atoms, 15 k-points, spin-polarised, light settings): 9.4 min on 4 vCPUs (Intel Xeon).", "Together these used 9.5 vCPU-hours."]}}